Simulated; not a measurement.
{"formula": "KTiTaO5", "space_group": "Pnma", "property": "electric field gradients and quadrupole couplings", "method": {"name": "r²SCAN", "program": "dft", "known_error": "In our tests on 74 crystals, 83 quadrupole couplings of various elements lay typically 10% from the measured ones, and within 25% four times in five, though small ones can be far off."}, "notes": ["The gradients are for atoms at rest. Vzz is the tensor's principal value of largest size. A coupling is the size of eQVzz/h, for the isotope's tabulated quadrupole moment Q (Stone, IAEA, INDC(NDS)-0833, 2021). A site's number counts its element's sites in the structure's order.", "Spin–orbit coupling is left out, which can move the gradients at and beside Ta. In our tests it moved some heavy elements' by next to nothing, and Bi's in Bi₂Se₃ by over half.", "The remaining notes are on the crystal's structure and ground state.", "In a wide-gap oxide of Ti, V, Nb, Ta, Mo or W, the gap in r²SCAN is typically 0 to 15% below the measured edge of absorption, by our tests."], "caution": "Some of these results are doubtful; see the notes after them.", "structure": {"cell": {"a": 6.423, "b": 3.787, "c": 18.514}, "sites": [["K", "4c", 0.2148, 0.25, 0.1956], ["Ti", "4c", 0.181, 0.25, 0.5344], ["Ta", "4c", 0.2276, 0.25, 0.8906], ["O", "4c", 0.0352, 0.25, 0.6201], ["O", "4c", 0.157, 0.25, 0.7969], ["O", "4c", 0.262, 0.25, 0.4201], ["O", "4c", 0.3541, 0.25, 0.009], ["O", "4c", 0.4352, 0.25, 0.5722]], "relaxed_in": "r²SCAN", "starting_structure": "a calculated one from the Materials Project"}, "values": {"sites": {"K": {"Vzz_1e21_V_per_m2": -1.35, "asymmetry": 0.69, "isotope": "39K", "quadrupole_coupling_size_MHz": 1.97, "highest_NQR_line_MHz": 1.06}, "Ti": {"Vzz_1e21_V_per_m2": 0.94, "asymmetry": 0.98, "isotope": "49Ti", "quadrupole_coupling_size_MHz": 5.63, "highest_NQR_line_MHz": 1.08}, "Ta": {"Vzz_1e21_V_per_m2": 7.81, "asymmetry": 0.98, "isotope": "181Ta", "quadrupole_coupling_size_MHz": 598, "highest_NQR_line_MHz": 115}, "O1": {"Vzz_1e21_V_per_m2": -1.02, "asymmetry": 0.22, "isotope": "17O", "quadrupole_coupling_size_MHz": 0.631, "highest_NQR_line_MHz": 0.187}, "O2": {"Vzz_1e21_V_per_m2": -3.42, "asymmetry": 0.48, "isotope": "17O", "quadrupole_coupling_size_MHz": 2.12, "highest_NQR_line_MHz": 0.609}, "O3": {"Vzz_1e21_V_per_m2": -3.12, "asymmetry": 0.77, "isotope": "17O", "quadrupole_coupling_size_MHz": 1.93, "highest_NQR_line_MHz": 0.532}, "O4": {"Vzz_1e21_V_per_m2": 2.39, "asymmetry": 0.31, "isotope": "17O", "quadrupole_coupling_size_MHz": 1.48, "highest_NQR_line_MHz": 0.436}, "O5": {"Vzz_1e21_V_per_m2": 1.52, "asymmetry": 0.49, "isotope": "17O", "quadrupole_coupling_size_MHz": 0.94, "highest_NQR_line_MHz": 0.27}}}, "ground_state": {"method": "r²SCAN", "program": "dft", "energy_above_hull_meV_per_atom": 20, "magnetic_order": "none"}, "notes_on_the_results": {"notes": ["Where the asymmetry is near 1, Vzz's sign and axis say little."]}, "run_times": {"this_property": ["r²SCAN single point with electric field gradients (32 atoms, 100 k-points): 20 s on 16 vCPUs (Intel Xeon)."]}}